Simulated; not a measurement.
{"material": "amorphous SiO₂/largely crystalline HfO₂ with an oxide layer of 75% Mo and 25% Te", "family": "dipole layers between amorphous silica and largely crystalline hafnia", "design": {"dopant": "Te", "codopant": "Mo", "share": 75}, "added_cations_1e14_per_cm2": {"Mo": 5.44, "Te": 1.81}, "method": "Learned potentials made this structure. NEP89 quenched the two films, and PET-MAD relaxed them, and then, with every mass set to 25 u, melted the middle of the stack at 5000 K, held it at 3200 K for 4.5 ps, cooled it to 1400 K in 9 ps and then to 100 K, and relaxed it. r²SCAN at 500 eV (PAW, Γ point, dipole correction) then relaxed it for up to 12 steps, towards 0.12 eV/Å. Atoms tagged 0 stayed where the potentials put them, and those tagged 2 moved as one body. The undoped stacks' and crystalline oxides' values were calculated beforehand in the DFT code, with the same PAW files. A threshold shift is the vacuum step of a blank, which is the same stack with a layer of HfO₂, less this stack's.", "check_against_measurements": "This method missed its check: for six elements, differences between mean shifts were 0.32 V off, where 0.25 was allowed and predicting no change gives 0.44. That supports a large change's direction, and not its size. The other quantities are unchecked. No measured shift was compared for Mo. No measured shift was compared for Te.", "limits": "There is no silicon channel, gate metal or fixed charge, and the layer was put at the interface by hand. The potentials have no explicit long-range electrostatics. PET-MAD's energies favour large dipoles more than r²SCAN's do, so it probably exaggerates differences between layers. The slab's free faces can set its gap. The melt's height is fixed by an assumed volume for each oxide, which the added thickness mostly repeats.", "note": "This is one small glass. Its step scatters from glass to glass by 0.6 to 1.2 V, depending on the layer, so only the mean of many is a prediction. A state's shares are as the DFT code divides it among the atoms, and another division would give other shares.", "zero_of_the_shifts": "The blank only adds HfO₂ to HfO₂, which should shift nothing, yet its vacuum step lies 0.26 ± 0.05 V from that of the stack with no layer, for an unknown cause. So the zero of these shifts is unsure by about that much, and those from the blank were mostly more negative than the measured ones.", "threshold_shift_of_all_cells_V": {"mean": -0.479, "standard_error": 0.072, "cells": 123, "mean_from_the_stack_with_no_layer": -0.195}, "r2SCAN": {"vacuum_step_hafnia_less_silica_eV": 0.4, "slab_gap_eV": 1.901, "highest_filled_state_shares": {"Si": 0.0, "O": 0.95, "Hf": 0.05, "Mo": 0.0, "Te": 0.0}, "lowest_empty_state_shares": {"Si": 0.01, "O": 0.4, "Hf": 0.01, "Mo": 0.58, "Te": 0.01}, "threshold_shift_V": -1.928, "largest_force_left_eV_per_angstrom": 1.305, "dopants": {"Mo": {"effective_coordination_number": 3.9, "oxygen_bond_angstrom": 1.786, "share_of_its_oxygens_on_Si": 0.08, "share_of_its_oxygens_on_Hf": 0.38}, "Te": {"effective_coordination_number": 2.91, "oxygen_bond_angstrom": 1.87, "share_of_its_oxygens_on_Si": 0.0, "share_of_its_oxygens_on_Hf": 0.17}}, "Si_O_Si_bridges": 47, "oxygens_on_one_Si": 2, "O_O_bonds": 0}, "structure_from_the_learned_potentials": {"cell_angstrom": [10.5, 10.5, 31.0], "elements": "Si O O O O O O O O O Si O Si O O Si Si Si O O O O Si O O O O O Si O O Si O O O Si Si O O O O O O O O Si O Si O O Si Si Si O Si Si Si Si O O Si O O Si O O O Si O O Si O O O Hf Hf Hf O O Hf Hf O O O O Hf O O O Hf O O Hf O O O Hf O O Hf Hf Hf O Hf O O O O Hf O Hf O O O Hf Hf O O O O Hf O Hf O Hf O O O O Hf O O O O O O O Hf O O O O Hf Hf Mo O Mo O O O Mo O O O O O Mo O O Mo Te O O O O Te O O Mo O O O O O", "tags": "101111111000101100001001001001001111110001001000101111111000110011000111211211111111222211121212121221211221222221112122212122121222112111211222111111111111111111111111111111", "positions_angstrom": [[6.852, 4.416, 11.856], [1.604, 3.578, 8.805], [8.834, 1.606, 9.965], [0.389, 2.96, 10.91], [7.711, 5.722, 12.189], [8.107, 9.62, 9.908], [7.286, 0.549, 11.917], [5.986, 4.632, 10.474], [5.55, 9.463, 10.741], [5.848, 6.997, 9.168], [1.526, 3.075, 7.272], [8.261, 9.441, 5.54], [8.382, 1.671, 11.538], [1.726, 1.472, 7.206], [2.666, 9.363, 14.633], [0.858, 6.89, 11.3], [8.939, 3.014, 6.187], [4.393, 4.19, 7.214], [9.164, 0.213, 7.664], [5.529, 4.785, 6.155], [4.21, 1.236, 10.516], [5.599, 0.946, 6.369], [9.341, 0.075, 6.046], [5.469, 8.2, 15.933], [7.541, 5.536, 7.725], [2.897, 3.779, 6.608], [4.143, 2.39, 12.948], [0.413, 10.182, 5.784], [8.28, 0.438, 8.984], [2.009, 7.009, 12.43], [4.138, 5.215, 8.446], [7.196, 8.347, 6.173], [1.064, 5.47, 10.562], [7.59, 8.311, 12.018], [0.621, 0.223, 10.138], [0.539, 1.394, 11.253], [1.476, 9.42, 9.639], [5.958, 4.224, 13.17], [1.435, 9.415, 8.024], [3.192, 10.084, 6.136], [8.231, 4.339, 5.483], [9.785, 1.202, 12.287], [5.116, 2.912, 7.909], [6.744, 0.899, 8.699], [8.398, 6.796, 9.917], [7.1, 5.345, 6.165], [7.702, 2.66, 7.21], [7.386, 6.855, 8.669], [2.954, 9.469, 10.297], [7.171, 6.848, 5.485], [1.502, 3.962, 10.324], [4.972, 5.745, 9.783], [3.366, 2.096, 11.585], [7.84, 3.144, 11.793], [4.355, 10.206, 9.962], [8.409, 6.996, 11.53], [7.091, 9.606, 11.191], [1.708, 10.411, 6.768], [7.702, 8.119, 7.702], [9.097, 1.572, 5.395], [4.532, 3.767, 13.727], [4.311, 7.515, 13.494], [4.488, 10.1, 8.365], [6.295, 1.896, 7.507], [0.854, 8.043, 10.174], [9.935, 7.023, 12.047], [5.653, 8.899, 6.19], [4.717, 10.113, 6.756], [10.487, 3.394, 6.698], [2.933, 3.54, 10.974], [3.522, 6.428, 12.581], [4.079, 6.277, 11.04], [4.724, 5.956, 25.605], [6.419, 6.097, 21.696], [4.956, 5.696, 20.097], [6.163, 9.459, 24.078], [0.097, 2.234, 19.93], [1.374, 1.373, 14.982], [1.18, 9.315, 21.892], [7.903, 0.846, 21.439], [2.746, 7.652, 21.537], [6.948, 1.647, 15.946], [10.352, 3.986, 16.278], [6.31, 4.133, 19.97], [2.282, 5.958, 25.554], [0.912, 2.458, 24.073], [9.975, 9.458, 25.605], [5.048, 0.709, 23.787], [3.662, 5.778, 21.678], [5.12, 2.418, 20.256], [3.946, 0.715, 19.98], [10.297, 7.708, 23.79], [5.144, 9.636, 20.407], [5.049, 7.707, 23.792], [6.471, 0.772, 20.069], [10.298, 4.209, 23.789], [10.399, 9.477, 20.302], [2.282, 2.459, 25.546], [0.142, 5.879, 18.25], [8.828, 4.207, 25.182], [6.166, 2.458, 24.083], [7.739, 4.306, 21.404], [9.975, 5.958, 25.605], [7.866, 7.77, 21.509], [3.681, 9.508, 21.849], [5.048, 4.207, 23.791], [2.324, 0.706, 23.591], [10.136, 9.753, 15.226], [0.913, 5.959, 24.079], [2.282, 9.462, 25.552], [3.576, 4.206, 25.179], [7.533, 2.461, 25.561], [7.576, 4.204, 23.598], [9.676, 7.16, 16.208], [2.468, 4.09, 21.473], [10.409, 6.017, 20.413], [7.576, 0.713, 23.598], [1.152, 2.331, 21.879], [7.575, 7.708, 23.597], [4.723, 9.457, 25.602], [3.576, 0.706, 25.176], [6.462, 2.506, 21.952], [6.162, 5.957, 24.081], [9.357, 7.734, 20.081], [3.577, 7.706, 25.18], [7.533, 9.461, 25.552], [4.474, 7.714, 20.388], [2.326, 4.21, 23.592], [6.439, 9.402, 21.973], [8.827, 7.707, 25.181], [9.976, 2.457, 25.602], [10.297, 0.707, 23.787], [8.955, 5.965, 21.878], [1.214, 6.034, 21.994], [4.724, 2.455, 25.605], [3.712, 2.434, 21.792], [1.262, 0.555, 19.963], [2.568, 0.702, 21.5], [7.533, 5.959, 25.554], [0.888, 4.187, 20.184], [4.893, 9.215, 18.234], [2.325, 7.708, 23.596], [0.913, 9.458, 24.077], [8.828, 0.708, 25.181], [9.523, 8.776, 16.647], [1.999, 1.279, 11.997], [4.534, 9.003, 14.663], [5.536, 9.889, 13.657], [3.781, 4.016, 19.867], [10.395, 9.188, 18.09], [6.261, 8.192, 17.912], [3.57, 6.316, 18.58], [8.774, 4.965, 19.601], [8.97, 2.669, 21.27], [2.023, 7.901, 16.923], [6.932, 8.463, 19.59], [5.311, 1.842, 16.292], [2.183, 5.114, 16.8], [6.028, 6.493, 18.159], [1.964, 6.568, 17.964], [1.612, 3.274, 16.503], [7.741, 9.005, 16.992], [9.192, 2.786, 18.36], [5.128, 2.243, 17.982], [4.509, 0.295, 15.879], [1.114, 10.344, 14.066], [1.522, 7.444, 19.812], [1.357, 2.51, 18.159], [9.214, 4.452, 17.794], [4.614, 3.319, 15.281], [8.953, 9.526, 21.792], [3.518, 5.004, 13.394], [7.808, 4.794, 16.946], [9.275, 0.598, 19.91]]}, "structure_after_r2SCAN": {"cell_angstrom": [10.5, 10.5, 31.0], "elements": "Si O O O O O O O O O Si O Si O O Si Si Si O O O O Si O O O O O Si O O Si O O O Si Si O O O O O O O O Si O Si O O Si Si Si O Si Si Si Si O O Si O O Si O O O Si O O Si O O O Hf Hf Hf O O Hf Hf O O O O Hf O O O Hf O O Hf O O O Hf O O Hf Hf Hf O Hf O O O O Hf O Hf O O O Hf Hf O O O O Hf O Hf O Hf O O O O Hf O O O O O O O Hf O O O O Hf Hf Mo O Mo O O O Mo O O O O O Mo O O Mo Te O O O O Te O O Mo O O O O O", "tags": "101111111000101100001001001001001111110001001000101111111000110011000111211211111111222211121212121221211221222221112122212122121222112111211222111111111111111111111111111111", "positions_angstrom": [[6.842, 4.405, 11.875], [1.604, 3.578, 8.805], [8.824, 1.607, 9.955], [0.4, 2.834, 10.903], [7.712, 5.71, 12.195], [8.118, 9.617, 9.9], [7.266, 0.544, 11.888], [5.995, 4.636, 10.476], [5.566, 9.412, 10.7], [5.848, 6.997, 9.168], [1.526, 3.075, 7.272], [8.261, 9.441, 5.54], [8.38, 1.658, 11.534], [1.726, 1.472, 7.206], [2.453, 9.056, 14.619], [0.835, 6.825, 11.269], [8.939, 3.014, 6.187], [4.393, 4.19, 7.214], [9.164, 0.213, 7.664], [5.529, 4.785, 6.155], [4.159, 1.152, 10.55], [5.599, 0.946, 6.369], [9.341, 0.075, 6.046], [5.427, 8.354, 15.738], [7.541, 5.536, 7.725], [2.897, 3.779, 6.608], [4.165, 2.375, 12.954], [0.413, 10.182, 5.784], [8.28, 0.438, 8.984], [1.978, 6.977, 12.389], [4.138, 5.215, 8.446], [7.196, 8.347, 6.173], [1.001, 5.365, 10.609], [7.596, 8.312, 12.015], [0.639, 0.121, 10.219], [0.562, 1.293, 11.343], [1.477, 9.343, 9.642], [5.938, 4.229, 13.182], [1.435, 9.415, 8.024], [3.192, 10.084, 6.136], [8.231, 4.339, 5.483], [9.75, 1.142, 12.295], [5.116, 2.912, 7.909], [6.744, 0.899, 8.699], [8.39, 6.786, 9.917], [7.1, 5.345, 6.165], [7.702, 2.66, 7.21], [7.386, 6.855, 8.669], [2.965, 9.355, 10.273], [7.171, 6.848, 5.485], [1.483, 3.873, 10.346], [4.973, 5.738, 9.784], [3.343, 2.016, 11.642], [7.828, 3.13, 11.792], [4.343, 10.144, 9.968], [8.397, 6.986, 11.536], [7.089, 9.596, 11.18], [1.708, 10.411, 6.768], [7.702, 8.119, 7.702], [9.097, 1.572, 5.395], [4.504, 3.768, 13.731], [4.292, 7.504, 13.403], [4.488, 10.1, 8.365], [6.295, 1.896, 7.507], [0.858, 7.933, 10.094], [9.93, 7.028, 12.025], [5.653, 8.899, 6.19], [4.717, 10.113, 6.756], [10.487, 3.394, 6.698], [2.908, 3.442, 10.984], [3.496, 6.411, 12.549], [4.037, 6.246, 11.002], [4.377, 5.697, 25.558], [6.075, 5.882, 21.585], [4.569, 5.472, 20.002], [5.816, 9.2, 24.031], [-0.262, 1.964, 19.905], [0.692, 0.712, 15.181], [0.855, 9.019, 21.822], [7.526, 0.583, 21.391], [2.4, 7.403, 21.488], [6.662, 1.425, 15.973], [9.911, 3.767, 16.206], [5.923, 3.903, 19.903], [1.936, 5.699, 25.507], [0.566, 2.199, 24.026], [9.628, 9.199, 25.558], [4.701, 0.45, 23.74], [3.341, 5.538, 21.608], [4.75, 2.181, 20.217], [3.592, 0.467, 19.925], [9.95, 7.449, 23.743], [4.795, 9.381, 20.336], [4.702, 7.448, 23.744], [6.112, 0.533, 20.004], [9.952, 3.95, 23.742], [10.037, 9.236, 20.274], [1.936, 2.199, 25.499], [-0.077, 5.397, 18.256], [8.482, 3.947, 25.135], [5.819, 2.199, 24.036], [7.354, 4.061, 21.351], [9.628, 5.698, 25.558], [7.554, 7.499, 21.484], [3.359, 9.249, 21.793], [4.702, 3.948, 23.744], [1.977, 0.446, 23.544], [9.945, 8.677, 14.998], [0.567, 5.7, 24.032], [1.936, 9.202, 25.504], [3.229, 3.946, 25.132], [7.187, 2.201, 25.514], [7.23, 3.944, 23.551], [8.836, 6.642, 16.82], [2.118, 3.841, 21.443], [10.081, 5.728, 20.359], [7.229, 0.454, 23.551], [0.801, 2.048, 21.841], [7.228, 7.448, 23.55], [4.377, 9.198, 25.555], [3.23, 0.447, 25.129], [6.103, 2.26, 21.892], [5.816, 5.697, 24.034], [9.064, 7.463, 20.049], [3.231, 7.447, 25.133], [7.186, 9.202, 25.504], [4.089, 7.478, 20.248], [1.979, 3.95, 23.545], [6.101, 9.153, 21.9], [8.481, 7.448, 25.134], [9.63, 2.197, 25.555], [9.95, 0.448, 23.74], [8.615, 5.678, 21.824], [0.882, 5.784, 21.94], [4.377, 2.196, 25.558], [3.359, 2.188, 21.745], [0.906, 0.295, 19.931], [2.226, 0.44, 21.457], [7.187, 5.7, 25.506], [0.509, 3.883, 20.213], [4.676, 9.092, 18.111], [1.979, 7.448, 23.549], [0.566, 9.199, 24.03], [8.482, 0.448, 25.134], [9.267, 8.309, 16.695], [1.992, 1.204, 12.123], [4.367, 9.062, 14.543], [5.243, 9.995, 13.441], [3.388, 3.79, 19.804], [10.132, 8.93, 18.073], [6.102, 8.135, 17.826], [3.326, 6.108, 18.345], [8.353, 4.788, 19.495], [8.586, 2.438, 21.177], [1.327, 7.377, 16.728], [6.679, 8.241, 19.54], [5.044, 1.753, 16.255], [1.952, 4.635, 16.811], [5.803, 6.452, 17.836], [1.626, 6.167, 17.897], [1.115, 2.969, 16.418], [7.612, 9.021, 16.93], [8.801, 2.518, 18.338], [4.782, 2.04, 17.944], [4.14, 0.292, 15.698], [0.774, 9.794, 14.092], [1.255, 7.051, 19.712], [0.898, 2.234, 18.074], [8.728, 4.156, 17.746], [4.513, 3.317, 15.281], [8.615, 9.268, 21.758], [3.484, 4.982, 13.35], [7.277, 4.277, 16.901], [8.907, 0.339, 19.875]]}, "run_times": ["melt and quench of 2 cells with the learned potential PET-MAD, 64 runs (174 atoms): 2,649 to 7,517 s each on 4 vCPUs (AMD EPYC, Intel Xeon).", "r²SCAN relaxation, 128 runs (174 atoms): 119 to 996 s each on 16 vCPUs (AMD EPYC, Intel Xeon).", "HSE06 single point, 4 runs (174 atoms): 611 to 1,104 s each on 16 vCPUs (AMD EPYC, Intel Xeon)."]}